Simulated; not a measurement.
{"formula": "Ni3Rh2Ir2", "space_group": "C2/m", "property": "Bader charges", "method": {"name": "r²SCAN, with Bader's analysis of the density", "program": "our DFT code", "known_error": "In our tests on over 100 crystals, our DFT code's and VASP's mean charges of an element differed by 0.01 e in the median, and by about 0.3 e at most, in perchlorates, where our DFT code's match a calculation with all the electrons."}, "notes": ["Sites are numbered by element in the order of the structure's list, and are given only where an element's atoms differ by 0.05 e or more.", "A Bader charge is not an oxidation state: in a salt it's usually smaller, and in an alloy it also counts how the atoms share the space.", "Our own script averages the atoms' charges, and gives any maximum of the density on a bond between two like atoms of a non-metal or metalloid to those atoms.", "Electrons between the atoms, as in an electride, count as an atom's unless the density has a maximum there.", "The values leave out spin–orbit coupling.", "The remaining notes are on the crystal's structure and ground state.", "r²SCAN can give a metal moments that are too large, or that the real one lacks, and can choose the wrong order."], "values": {"mean_charges_e": {"Ni": 0.22, "Rh": -0.07, "Ir": -0.26}, "charges_of_unlike_sites_e": {"Ni1": 0.27, "Ni2": 0.2}, "mean_basin_volumes_Å3": {"Ni": 10.1, "Rh": 13.7, "Ir": 15.3}}, "structure": {"cell": {"a": 8.321, "b": 3.66, "c": 5.845, "beta": 97.16}, "sites": [["Ni", "2a", 0, 0, 0], ["Ni", "4i", 0.1444, 0, 0.431], ["Rh", "4i", 0.4305, 0, 0.2855], ["Ir", "4i", 0.2845, 0, 0.8495]], "relaxed_in": "r²SCAN", "starting_structure": "a calculated one from the Alexandria database"}, "ground_state": {"method": "r²SCAN", "program": "our DFT code", "energy_above_hull_meV_per_atom": 36, "magnetic_order": "ferromagnetic"}, "run_times": {"this_property": ["Our DFT code, r²SCAN single point with Bader charges (7 atoms, 1,296 k-points, spin-polarised): 62 s on 16 vCPUs (AMD EPYC)."]}}